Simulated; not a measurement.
{"formula": "Li2O", "space_group": "Fm-3m", "property": "relaxed structure and ground state", "method": {"name": "vdW-DF-cx", "program": "VASP 6.6.1", "in_general": "The crystal is relaxed with density functional theory in VASP, a plane-wave PAW code, using vdW-DF-cx, a nonlocal van der Waals functional, with spin. DFT starts from a learned potential's guess (PET-MAD or PET-OMat) where that lies near the starting structure, and from the starting structure too where the guess goes far. A few collinear magnetic orders are tried wherever a moment survives, and the relaxation keeps the starting symmetry unless such an order lowers it. All this is at 0 K, for perfectly ordered crystals, without zero-point energy, spin–orbit coupling or a Hubbard U. VASP gives the energies, forces and stresses, and our own optimiser moves the atoms and the cell, with the stress corrected for the finite cutoff."}, "values": {"volume_Å3_per_atom": 8.25, "density_g_per_cm3": 2.0, "formation_energy_eV_per_atom": -1.881, "band_gap_eV": 4.98, "least_direct_gap_eV": 5.26, "magnetic_order": "none"}, "structure": {"cell": {"a": 4.626}, "sites": [["Li", "8c", 0.25, 0.25, 0.25], ["O", "4a", 0, 0, 0]], "relaxed_in": "vdW-DF-cx", "starting_structure": "a measured one from the Crystallography Open Database", "before_relaxation": {"space_group": "Fm-3m", "cell": {"a": 4.614}, "sites": [["Li", "8c", 0.25, 0.25, 0.25], ["O", "4a", 0, 0, 0]]}}, "measured": ["Measured at an unlisted temperature: a = 4.614 Å (David et al., Journal of the American Chemical Society, 2007; COD 4121514). The relaxed volume is 0.8% larger."], "notes_on_the_results": {"notes": ["Relaxed Li₂O: space group Fm-3m, 3 atoms in the primitive cell, 8.25 Å³ per atom, 2.00 g/cm³", "Neighbours: Li has 4 O at 2.00 Å [LiO₄ tetrahedron]. O has 8 Li at 2.00 Å [OLi₈ cube]. The shortest Li–Li distance is 2.31 Å.", "Formation energy: −1.881 eV per atom, from bcc Li (space group Im-3m) and O₂ molecules.", "Magnetism: no moments survive from a start with parallel spins.", "Band gap (vdW-DF-cx): 4.98 eV, indirect, from Γ to X. The least direct gap is 5.26 eV, at Γ."]}, "run_times": {"this_calculation": ["VASP, vdW-DF-cx single point, 2 runs (3 atoms): 8 s (9×9×9 k-mesh) and 10 s (6×6×6 k-mesh, spin-polarised, light settings) on 16 vCPUs (AMD EPYC).", "The learned potential PET-OMat, finite-difference Hessian to precondition DFT's relaxation (3 atoms): 12 s on 4 vCPUs (AMD EPYC).", "VASP, vdW-DF-cx relaxation (3 atoms, 6×6×6 k-mesh, 3 steps): 16 s on 16 vCPUs (AMD EPYC).", "VASP, vdW-DF-cx single point with band energies (3 atoms, 7×7×7 k-mesh, bands at 90 k-points): 18 s on 16 vCPUs (AMD EPYC).", "Together these used 15 vCPU-minutes."]}}